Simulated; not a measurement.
{"formula": "Rb6AgF12", "space_group": "R-3", "property": "electric field gradients and quadrupole couplings", "method": {"name": "r²SCAN", "program": "dft", "known_error": "In our tests on 74 crystals, none a known magnet or with a U, 83 quadrupole couplings lay typically 10% from the measured ones, but small ones can be far off, and in four salts with nearly degenerate d orbitals Fe's Mössbauer splittings were mostly 1.6 to 3 times too large."}, "notes": ["The gradients are for atoms at rest. Vzz is the tensor's principal value of largest size. A coupling is the size of eQVzz/h, for the isotope's tabulated quadrupole moment Q (Stone, IAEA, INDC(NDS)-0833, 2021). A site's number counts its element's sites in the structure's order.", "The gradients are those of the magnetic state, whose order, uneven filling of the orbitals or slight distortion can give a site a gradient or an asymmetry that the structure's symmetry forbids. Where it makes a site's atoms differ, the largest is given. An NQR line leaves out the hyperfine field of that order, which would split it.", "The remaining notes are on the crystal's structure and ground state.", "r²SCAN can choose the wrong magnetic order, or give one to a crystal that really has none."], "caution": "Some of these results are doubtful; see the notes after them.", "structure": {"cell": {"a": 11.495, "c": 10.786}, "sites": [["Rb", "18f", 0.0585, 0.4881, 0.3252], ["Ag", "3a", 0, 0, 0], ["F", "18f", 0.0339, 0.167, 0.8946], ["F", "18f", 0.0622, 0.4922, 0.0578]], "relaxed_in": "r²SCAN", "starting_structure": "a calculated one from the Alexandria database"}, "values": {"sites": {"Rb": {"Vzz_1e21_V_per_m2": 3.54, "asymmetry": 0.99, "isotope": "87Rb", "quadrupole_coupling_size_MHz": 11.4, "highest_NQR_line_MHz": 6.58}, "Ag": {"Vzz_1e21_V_per_m2": 0.105, "asymmetry": 0.0}, "F1": {"Vzz_1e21_V_per_m2": 13.4, "asymmetry": 0.04}, "F2": {"Vzz_1e21_V_per_m2": 25.9, "asymmetry": 0.05}}}, "ground_state": {"method": "r²SCAN", "program": "dft", "energy_above_hull_meV_per_atom": 65, "magnetic_order": "ferrimagnetic"}, "notes_on_the_results": {"notes": ["Where the asymmetry is near 1, Vzz's sign and axis say little.", "The remaining notes are on the crystal's structure and ground state.", "Without a U, the gap in r²SCAN of a compound with moments on an open d shell can be several times too narrow."]}, "run_times": {"this_property": ["r²SCAN single point with electric field gradients (19 atoms, 100 k-points, spin-polarised): 29 s on 16 vCPUs (Intel Xeon)."]}}